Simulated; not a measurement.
{"formula": "Ca2ZrNi9", "space_group": "R-3m", "property": "orbital make-up of the electronic states", "method": {"name": "r²SCAN, with Löwdin's projections of the states", "program": "our DFT code", "known_error": "In our tests on 61 crystals, our DFT code and VASP agreed within 0.05 eV on a centre and 1 point on a share nine times in ten, but another choice of orbitals often changes a share by 10 to 60% of itself, and typically moves a centre by 0.1 eV, or by 0.3 for an early metal's d and 0.7 for a metal's p."}, "notes": ["Our DFT code projects the states on free atoms' orbitals, made orthogonal by Löwdin's method, and our own script averages over energy, so counts and shares are approximate.", "A shell's centre is the mean energy of the middle 80% of its filled states, over all its element's atoms, and its marks are the means around their 10% and 90% points. Its count includes its share of the bonds, so a formally empty shell has one too.", "Energies are from the Fermi level, and states are counted down to −12 eV, or −17 for Zr 4d. A shell may have gaps between its marks, so its centre is a mean and needn't be a level. Weight in a distant band can pull a mark far out, and the centre too.", "Densities of states are of both spins, and are converged to about 5%, except beside narrow peaks and in dips. Those at the Fermi level are averaged over about 0.1 eV, so beside a steep edge they take in its tail.", "The rest of the states lies in shells that aren't named, such as most elements' outer s, or in no orbital, as between the atoms. Most metals' empty p shells aren't projected on, so their neighbours' counts and shares take in part of that weight.", "The empty d shell of Ca is projected on for the shares, and not for the counts.", "The d shell of Ca is wide enough to take in part of the neighbours' states, so its weight at the Fermi level can be too high."], "caution": "The crystal's structure or ground state is in some doubt; see the notes after the results.", "values": {"filled_shells": {"Zr 4d": {"electrons_per_atom": 3.0, "centre_eV": -2.75, "lower_mark_eV": -4.9, "upper_mark_eV": -0.7}, "Ni 3d": {"electrons_per_atom": 8.9, "centre_eV": -2.0, "lower_mark_eV": -3.6, "upper_mark_eV": -0.7}}, "states_at_the_fermi_level_per_eV_per_atom": 0.69, "mean_states_per_eV_per_atom_in_ranges_from_the_fermi_level": {"−1.5 to 0 eV": 1.79, "−0.3 to 0 eV": 0.69, "0 to 0.3 eV": 0.86, "0 to 1.5 eV": 0.64}, "shares_at_the_fermi_level_percent": {"Ni 3d": 71, "Zr 4d": 7, "Ca 3d": 5, "the rest": 17}, "states_at_the_fermi_level_per_eV_per_atom_of_its_element": {"Ca 3d": 0.21, "Zr 4d": 0.61, "Ni 3d": 0.65}}, "structure": {"cell": {"a": 4.836, "c": 24.304}, "sites": [["Ca", "6c", 0, 0, 0.1406], ["Zr", "3a", 0, 0, 0], ["Ni", "3b", 0, 0, 0.5], ["Ni", "6c", 0, 0, 0.3331], ["Ni", "18h", 0.1662, 0.8338, 0.4126]], "relaxed_in": "r²SCAN", "starting_structure": "a calculated one from the Alexandria database"}, "ground_state": {"method": "r²SCAN", "program": "our DFT code", "energy_above_hull_meV_per_atom": 49, "magnetic_order": "ferromagnetic", "kind_of_order_is_decided_in_this_method": false}, "notes_on_the_results": {"notes": ["Within 1.5 eV of the Fermi level the density of states, per eV and atom and averaged over about 0.1 eV, is highest (2.79) at −1.05 eV. Within 1.5 eV of the Fermi level it is lowest (0.50) at +0.55 eV.", "The remaining notes are on the crystal's structure and ground state.", "The magnetic order is undecided, since the lowest states are too close to rank with confidence. DFT often gives a metal weak moments that the real one lacks, so this one's may not be real."]}, "run_times": {"this_property": ["Our DFT code, r²SCAN single point with density of states, 2 runs (12 atoms, 9×9×9 k-mesh, 16×16×16 k-mesh for the density of states, spin-polarised): 2.3 min each on 16 vCPUs (Intel Xeon).", "Of these, the runs added for the analysis of the shells (methods run: r²SCAN) used 37 vCPU-minutes.", "Of these, the runs added for the analysis of the Fermi level (methods run: r²SCAN) used 36 vCPU-minutes.", "A calculation may also rest on runs that weren't added for it."]}}